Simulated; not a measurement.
{"formula": "Ca2TiMoO6", "space_group": "P-1", "property": "orbital make-up of the electronic states", "method": {"name": "r²SCAN+U (U = 1.4 eV on Ti and 2.7 eV on Mo), with Löwdin's projections of the states", "program": "our DFT code", "known_error": "In our tests on eleven compounds of Cr to Ni, VASP's U, which acts on other orbitals than our DFT code's, gave the d states 1 to 9 points more of the valence edge, in one made the lowest empty state another band's, and moved the d states' centre up by up to 0.4 eV and the anion's p down by up to 0.6 in the five where those were compared, while another choice of orbitals often changes a share by 10 to 60% of itself."}, "notes": ["Our DFT code projects the states on free atoms' orbitals, made orthogonal by Löwdin's method, and our own script averages over energy, so counts and shares are approximate.", "A shell's centre is the mean energy of the middle 80% of its filled states, over all its element's atoms, and its marks are the means around their 10% and 90% points. Its count includes its share of the bonds, so a formally empty shell has one too.", "What a shell has below the lowest energy that is counted, as in the 2s bands of N, O and F, is left out, so its count can be short.", "Energies are from the valence-band top, and states are counted down to −12 eV. A shell may have gaps between its marks, so its centre is a mean and needn't be a level. Weight in a distant band can pull a mark far out, and the centre too.", "The U lowers the filled states of the shell that it acts on and raises the empty ones, so these figures depend on its size.", "The shares of the highest filled and the lowest empty state are means over any states that are degenerate with them. Those within 0.3 eV can differ, since a flatter band nearby can outweigh that state.", "The rest of the states lies in shells that aren't named, such as most elements' outer s, or in no orbital, as between the atoms. Most metals' empty p shells aren't projected on, so their neighbours' counts and shares take in part of that weight.", "The empty d shell of Ca is projected on for the shares, and not for the counts.", "The d shell of Ca is wide enough to take in part of the neighbours' states, so its weight in the filled states can be too high.", "The remaining notes are on the crystal's structure and ground state.", "The gap in r²SCAN+U may be too narrow, but a U on Mo or W can also open a gap in a crystal that is really a metal.", "r²SCAN+U can choose the wrong magnetic order, or give one to a crystal that really has none.", "With a U, an order of the d orbitals can distort a crystal far more than it really does."], "caution": "The crystal's structure or ground state is in some doubt; see the notes after the results.", "values": {"filled_shells": {"Ti 3d": {"electrons_per_atom": 1.9, "centre_eV": -4.41, "lower_mark_eV": -5.7, "upper_mark_eV": -2.3}, "Mo 4d": {"electrons_per_atom": 3.8, "centre_eV": -4.05, "lower_mark_eV": -6.4, "upper_mark_eV": -0.2}, "O 2p": {"electrons_per_atom": 5.1, "centre_eV": -3.67, "lower_mark_eV": -5.7, "upper_mark_eV": -2.0}}, "shares_within_0.3_eV_of_the_valence_band_top_percent": {"Mo 4d": 49, "O 2p": 42, "Ti 3d": 3, "Ca 3d": 2, "the rest": 3}, "shares_within_0.3_eV_of_the_conduction_band_bottom_percent": {"Mo 4d": 62, "O 2p": 24, "Ti 3d": 8, "Ca 3d": 2, "the rest": 3}, "shares_of_the_highest_filled_state_percent": {"Mo 4d": 50, "O 2p": 46, "Ca 3d": 1, "the rest": 3}, "shares_of_the_lowest_empty_state_percent": {"Mo 4d": 59, "O 2p": 23, "Ti 3d": 14, "Ca 3d": 2, "the rest": 2}}, "structure": {"cell": {"a": 5.421, "b": 5.573, "c": 7.673, "alpha": 89.89, "beta": 89.73, "gamma": 89.98}, "sites": [["Ca", "2i", 0.0143, 0.5529, 0.251], ["Ca", "2i", 0.4884, 0.0449, 0.249], ["Ti", "1a", 0, 0, 0], ["Ti", "1b", 0, 0, 0.5], ["Mo", "1e", 0.5, 0.5, 0], ["Mo", "1h", 0.5, 0.5, 0.5], ["O", "2i", 0.0863, 0.0255, 0.7496], ["O", "2i", 0.1958, 0.285, 0.4516], ["O", "2i", 0.2018, 0.2928, 0.0446], ["O", "2i", 0.2873, 0.8026, 0.0458], ["O", "2i", 0.2937, 0.7947, 0.4545], ["O", "2i", 0.4135, 0.5241, 0.7501]], "relaxed_in": "r²SCAN+U (U = 1.4 eV on Ti and 2.7 eV on Mo)", "starting_structure": "a calculated one from the Open Quantum Materials Database"}, "ground_state": {"method": "r²SCAN+U", "program": "our DFT code", "energy_above_hull_meV_per_atom": 5, "magnetic_order": "antiferromagnetic"}, "notes_on_the_results": {"notes": ["The remaining notes are on the crystal's structure and ground state.", "The crystal's structure is within 0.1 Å of space group P2_1/m.", "The crystal's relaxation began in space group P2_1/m with 20 atoms in the primitive cell, and didn't keep that symmetry.", "The electrons with a U may settle in several states, and this is the lowest that a search found in this cell."]}, "run_times": {"this_property": ["Our DFT code, r²SCAN+U single point with density of states, 2 runs (40 atoms, 4×4×4 k-mesh, 392-point k-mesh for the density of states, spin-polarised): 3.5 to 3.6 min each on 16 vCPUs (AMD EPYC).", "Of these, the runs added for the analysis of the shells (methods run: r²SCAN+U) used 58 vCPU-minutes.", "Of these, the runs added for the analysis of the band edges (methods run: r²SCAN+U) used 57 vCPU-minutes.", "A calculation may also rest on runs that weren't added for it."]}}